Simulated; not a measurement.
{"formula": "C14H8CuN8", "space_group": "Cc", "property": "electric field gradients and quadrupole couplings", "method": {"name": "r²SCAN+rVV10", "program": "dft", "known_error": "In our tests on 74 crystals, none a known magnet or with a U, 83 quadrupole couplings lay typically 10% from the measured ones, but small ones can be far off, and in four salts with nearly degenerate d orbitals Fe's Mössbauer splittings were mostly 1.6 to 3 times too large."}, "notes": ["The gradients are for atoms at rest. Vzz is the tensor's principal value of largest size. A coupling is the size of eQVzz/h, for the isotope's tabulated quadrupole moment Q (Stone, IAEA, INDC(NDS)-0833, 2021). A site's number counts its element's sites in the structure's order.", "The gradients are those of the magnetic state, whose order, uneven filling of the orbitals or slight distortion can give a site a gradient or an asymmetry that the structure's symmetry forbids. Where it makes a site's atoms differ, the largest is given. An NQR line leaves out the hyperfine field of that order, which would split it.", "Our tests had no ²H, and no ¹⁴N in a molecule. Where water or a CH₃, NH₃ or NH₄ group turns, a measured coupling is an average, and can be far smaller.", "The remaining notes are on the crystal's structure and ground state.", "Without a U, the gap in r²SCAN+rVV10 of a compound with moments on an open d shell can be several times too narrow.", "r²SCAN+rVV10 can choose the wrong magnetic order, or give one to a crystal that really has none."], "caution": "Some of these results are doubtful; see the notes after them.", "values": {"sites": {"Cu": {"Vzz_1e21_V_per_m2": -13.8, "asymmetry": 0.62, "Vzz_axis": "towards a neighbouring N", "isotope": "63Cu", "quadrupole_coupling_size_MHz": 73.3, "highest_NQR_line_MHz": 38.9}, "C1": {"Vzz_1e21_V_per_m2": 3.05, "asymmetry": 0.21}, "C2": {"Vzz_1e21_V_per_m2": -2.62, "asymmetry": 0.04}, "C3": {"Vzz_1e21_V_per_m2": -2.63, "asymmetry": 0.19}, "C4": {"Vzz_1e21_V_per_m2": 3.3, "asymmetry": 0.11}, "C5": {"Vzz_1e21_V_per_m2": 3.36, "asymmetry": 0.9}, "C6": {"Vzz_1e21_V_per_m2": -2.44, "asymmetry": 0.15}, "C7": {"Vzz_1e21_V_per_m2": 3.34, "asymmetry": 0.91}, "C8": {"Vzz_1e21_V_per_m2": -2.37, "asymmetry": 0.98}, "C9": {"Vzz_1e21_V_per_m2": 3.05, "asymmetry": 0.16}, "C10": {"Vzz_1e21_V_per_m2": -2.29, "asymmetry": 0.91}, "C11": {"Vzz_1e21_V_per_m2": 3.71, "asymmetry": 0.09}, "C12": {"Vzz_1e21_V_per_m2": -2.71, "asymmetry": 0.18}, "C13": {"Vzz_1e21_V_per_m2": 4.16, "asymmetry": 0.09}, "C14": {"Vzz_1e21_V_per_m2": 3.13, "asymmetry": 0.07}, "N1": {"Vzz_1e21_V_per_m2": 2.06, "asymmetry": 0.75, "isotope": "14N", "quadrupole_coupling_size_MHz": 1.02, "highest_NQR_line_MHz": 0.955}, "N2": {"Vzz_1e21_V_per_m2": 8.04, "asymmetry": 0.37, "isotope": "14N", "quadrupole_coupling_size_MHz": 3.97, "highest_NQR_line_MHz": 3.35}, "N3": {"Vzz_1e21_V_per_m2": 8.01, "asymmetry": 0.34, "isotope": "14N", "quadrupole_coupling_size_MHz": 3.96, "highest_NQR_line_MHz": 3.31}, "N4": {"Vzz_1e21_V_per_m2": -4.62, "asymmetry": 0.42, "isotope": "14N", "quadrupole_coupling_size_MHz": 2.28, "highest_NQR_line_MHz": 1.95}, "N5": {"Vzz_1e21_V_per_m2": -5.29, "asymmetry": 0.03, "isotope": "14N", "quadrupole_coupling_size_MHz": 2.61, "highest_NQR_line_MHz": 1.98}, "N6": {"Vzz_1e21_V_per_m2": 1.78, "asymmetry": 0.34, "isotope": "14N", "quadrupole_coupling_size_MHz": 0.88, "highest_NQR_line_MHz": 0.734}, "N7": {"Vzz_1e21_V_per_m2": -5.52, "asymmetry": 0.04, "isotope": "14N", "quadrupole_coupling_size_MHz": 2.73, "highest_NQR_line_MHz": 2.07}, "N8": {"Vzz_1e21_V_per_m2": -3.35, "asymmetry": 0.6, "isotope": "14N", "quadrupole_coupling_size_MHz": 1.66, "highest_NQR_line_MHz": 1.49}, "H1": {"Vzz_1e21_V_per_m2": 2.85, "asymmetry": 0.07, "isotope": "2H", "quadrupole_coupling_size_MHz": 0.197, "highest_NQR_line_MHz": 0.151}, "H2": {"Vzz_1e21_V_per_m2": 2.82, "asymmetry": 0.07, "isotope": "2H", "quadrupole_coupling_size_MHz": 0.195, "highest_NQR_line_MHz": 0.15}, "H3": {"Vzz_1e21_V_per_m2": 2.69, "asymmetry": 0.07, "isotope": "2H", "quadrupole_coupling_size_MHz": 0.186, "highest_NQR_line_MHz": 0.142}, "H4": {"Vzz_1e21_V_per_m2": 2.75, "asymmetry": 0.07, "isotope": "2H", "quadrupole_coupling_size_MHz": 0.19, "highest_NQR_line_MHz": 0.146}, "H5": {"Vzz_1e21_V_per_m2": 2.76, "asymmetry": 0.04, "isotope": "2H", "quadrupole_coupling_size_MHz": 0.191, "highest_NQR_line_MHz": 0.145}, "H6": {"Vzz_1e21_V_per_m2": 2.85, "asymmetry": 0.04, "isotope": "2H", "quadrupole_coupling_size_MHz": 0.197, "highest_NQR_line_MHz": 0.149}, "H7": {"Vzz_1e21_V_per_m2": 2.83, "asymmetry": 0.05, "isotope": "2H", "quadrupole_coupling_size_MHz": 0.196, "highest_NQR_line_MHz": 0.149}, "H8": {"Vzz_1e21_V_per_m2": 2.78, "asymmetry": 0.08, "isotope": "2H", "quadrupole_coupling_size_MHz": 0.192, "highest_NQR_line_MHz": 0.148}}}, "structure": {"cell": {"a": 8.509, "b": 17.388, "c": 9.834, "beta": 113.76}, "sites": [["Cu", "4a", -0.0003, 0.1871, -0.0068], ["C", "4a", -0.0024, 0.2297, 0.3442], ["C", "4a", 0.0279, 0.0963, 0.7289], ["C", "4a", 0.0403, 0.0222, 0.1251], ["C", "4a", 0.054, 0.4318, 0.0272], ["C", "4a", 0.0881, 0.3537, 0.026], ["C", "4a", 0.1499, 0.3908, 0.7378], ["C", "4a", 0.146, 0.3723, 0.3792], ["C", "4a", 0.1747, 0.2395, 0.4015], ["C", "4a", 0.2553, 0.0993, 0.4425], ["C", "4a", 0.2988, 0.1764, 0.4439], ["C", "4a", 0.3853, 0.0447, 0.486], ["C", "4a", 0.396, 0.1779, 0.1343], ["C", "4a", 0.3933, 0.2056, 0.8047], ["C", "4a", 0.4686, 0.1334, 0.8218], ["N", "4a", 0.0085, 0.0845, 0.0783], ["N", "4a", 0.059, 0.3295, 0.6829], ["N", "4a", 0.0964, 0.0447, 0.6763], ["N", "4a", 0.2486, 0.4406, 0.7906], ["N", "4a", 0.2456, 0.31, 0.4193], ["N", "4a", 0.2498, 0.1936, 0.0867], ["N", "4a", 0.4638, 0.1988, 0.4863], ["N", "4a", 0.4845, 0.3508, 0.2788], ["H", "4a", 0.1591, 0.4724, 0.064], ["H", "4a", 0.1226, 0.0826, 0.4101], ["H", "4a", 0.2111, 0.4271, 0.3919], ["H", "4a", 0.2176, 0.3321, 0.06], ["H", "4a", 0.2551, 0.2122, 0.7606], ["H", "4a", 0.3542, 0.0156, 0.989], ["H", "4a", 0.3912, 0.0819, 0.7884], ["H", "4a", 0.4427, 0.3274, 0.8299]], "relaxed_in": "r²SCAN+rVV10", "starting_structure": "a measured one from the Crystallography Open Database"}, "ground_state": {"method": "r²SCAN+rVV10", "program": "dft", "energy_above_hull_meV_per_atom": 291, "magnetic_order": "ferromagnetic", "kind_of_order_is_decided_in_this_method": false}, "notes_on_the_results": {"notes": ["By Löwdin's projections, Cu's d orbitals hold 9.27 electrons, and dxy + dx²−y² − (dxz + dyz)/2 − dz² is −0.56, with z along the axis of Vzz. These counts move charge from anions to cations, so they compare only between sites with like neighbours, and to about 0.03 electron. A positive imbalance makes Vzz more positive, but uneven p orbitals, which aren't counted, often outweigh it.", "Where the asymmetry is near 1, Vzz's sign and axis say little.", "The remaining notes are on the crystal's structure and ground state.", "Its volume ends 6% smaller and its cell's c ends 6% shorter than in the measured structure from which it began. The calculation leaves out thermal and zero-point expansion.", "The magnetic order is undecided, since the lowest states are too close to rank with confidence.", "The gap depends on the order: in r²SCAN+rVV10 and on the same k-points, another state, with opposed spins and no net moment, has a gap that is 0.10 eV wider."]}, "run_times": {"this_property": ["r²SCAN+rVV10 single point with electric field gradients (62 atoms, 80 k-points, spin-polarised): 2.1 min on 16 vCPUs (AMD EPYC).", "r²SCAN+rVV10 single point (62 atoms, 80 k-points, spin-polarised): 2.9 min on 16 vCPUs (AMD EPYC).", "Together these used 80 vCPU-minutes."]}}